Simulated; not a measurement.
{"formula": "Sr3Ga2", "space_group": "C2/c", "property": "electric field gradients and quadrupole couplings", "method": {"name": "r²SCAN", "program": "dft", "known_error": "In our tests on 74 crystals, 83 quadrupole couplings of various elements lay typically 10% from the measured ones, and within 25% four times in five, though small ones can be far off."}, "notes": ["The gradients are for atoms at rest. Vzz is the tensor's principal value of largest size. A coupling is the size of eQVzz/h, for the isotope's tabulated quadrupole moment Q (Stone, IAEA, INDC(NDS)-0833, 2021). A site's number counts its element's sites in the structure's order."], "caution": "Some of these results are doubtful; see the notes after them.", "values": {"sites": {"Sr1": {"Vzz_1e21_V_per_m2": -5.7, "asymmetry": 0.04, "isotope": "87Sr", "quadrupole_coupling_size_MHz": 42.1, "highest_NQR_line_MHz": 7.01}, "Sr2": {"Vzz_1e21_V_per_m2": 4.12, "asymmetry": 0.7, "isotope": "87Sr", "quadrupole_coupling_size_MHz": 30.4, "highest_NQR_line_MHz": 4.86}, "Ga": {"Vzz_1e21_V_per_m2": -4.63, "asymmetry": 0.57, "Vzz_axis": "towards a neighbouring Ga", "isotope": "69Ga", "quadrupole_coupling_size_MHz": 19.1, "highest_NQR_line_MHz": 10.1}}}, "structure": {"cell": {"a": 8.872, "b": 8.776, "c": 8.842, "beta": 108.89}, "sites": [["Sr", "4e", 0, 0.1738, 0.25], ["Sr", "8f", 0.2053, 0.4577, 0.9661], ["Ga", "8f", 0.0897, 0.2095, 0.6619]], "relaxed_in": "r²SCAN", "starting_structure": "a calculated one, made by putting other elements into a structure from the Materials Project or the Crystallography Open Database and relaxing it with the learned potential PET-OMat"}, "ground_state": {"method": "r²SCAN", "program": "dft", "energy_above_hull_meV_per_atom": 26, "magnetic_order": "none"}, "notes_on_the_results": {"notes": ["By Löwdin's projections, Ga's p orbital along the axis of Vzz holds 0.81 electrons, and the two across it 0.81 each on average. These counts move charge from anions to cations, so they compare only between sites with like neighbours, and to about 0.03 electron. In our tests an imbalance of under 0.2 electron followed the gradient poorly.", "At Sr1 and Sr2, a coarser mesh of k-points may change the gradient by up to a quarter, or by 0.04 × 10²¹ V/m² where it is small."]}, "run_times": {"this_property": ["r²SCAN single point with electric field gradients, 2 runs (10 atoms): 14 s (640 k-points) and 38 s (1,200 k-points) on 16 vCPUs (AMD EPYC).", "r²SCAN single point (10 atoms, 288 k-points): 17 s on 16 vCPUs (AMD EPYC).", "Together these used 18 vCPU-minutes."]}}